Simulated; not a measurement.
{"formula": "FeIn2AlO6", "space_group": "R3", "property": "piezoelectric response", "method": {"name": "r²SCAN+U (U = 2.5 eV on Fe), from the Berry phases and stresses of strained cells, the Born charges and the vibrations at Γ, at 0 K, with those charges from Berry phases, and with the electronic permittivity in HSE06, in its magnetic order and averaged over that order's domains", "program": "dft", "known_error": "In our tests of r²SCAN on three crystals like wurtzite, d₃₃ was 2 to 20% from the measured one, and a soft crystal's coefficients, or those whose electrons' and atoms' parts largely cancel, can be much further off; none of those tests was on a magnet."}, "notes": ["Perturbation theory here doesn't take r²SCAN with spin, so the electronic permittivity, on which k² and g rest in part, is HSE06's. In our tests HSE06's electronic permittivity was 5% below the measured one in MnO, and 7 to 25% below PBEsol+U's in four oxides.", "The coefficients are the independent ones of one structural domain, in Voigt's notation, with x along a and y in the plane of a and b. e is for a held strain, and d for a free crystal. Both change sign in the inverted crystal.", "The remaining notes are on the crystal's structure and ground state.", "In our tests on oxides, the gap in r²SCAN with a U missed measured ones by 0.5 eV on average, and was about as often too wide as too narrow.", "r²SCAN+U can choose the wrong magnetic order, or give one to a crystal that really has none."], "caution": "Some of these results are doubtful; see the notes after them.", "structure": {"cell": {"a": 5.222, "c": 13.735}, "sites": [["Fe", "3a", 0, 0, 0], ["In", "3a", 0, 0, 0.2173], ["In", "3a", 0, 0, 0.7218], ["Al", "3a", 0, 0, 0.5046], ["O", "9b", 0.0031, 0.3854, 0.77], ["O", "9b", 0.0255, 0.6292, 0.2655]], "relaxed_in": "r²SCAN+U (U = 2.5 eV on Fe)", "starting_structure": "a calculated one from the Alexandria database"}, "values": {"largest_longitudinal_e_C_per_m2": 2.18, "largest_longitudinal_d_pC_per_N": 9.0, "largest_shear_d_pC_per_N": 7.7, "size_of_hydrostatic_d_pC_per_N": 8.0, "largest_longitudinal_g_mV_m_per_N": 51.6, "largest_thickness_coupling_k2_percent": 10.7, "largest_shear_thickness_coupling_k2_percent": 4.0, "largest_clamped_film_e31f_C_per_m2": 0.32, "largest_harvesting_figure_GPa": 0.83, "e_C_per_m2": {"e11": 0.07, "e14": -0.04, "e15": -0.5, "e22": -0.09, "e31": -0.72, "e33": -2.18}, "d_pC_per_N": {"d11": 0.6, "d14": -0.5, "d15": -6.4, "d22": -0.9, "d31": 0.5, "d33": -9.0}, "elastic_constants_GPa": {"C11": 360, "C12": 164, "C13": 109, "C33": 255, "C44": 83.4, "C14": 14.6, "C15": 5.4}}, "ground_state": {"method": "r²SCAN+U", "program": "dft", "energy_above_hull_meV_per_atom": 60, "magnetic_order": "antiferromagnetic"}, "notes_on_the_results": {"notes": ["The longitudinal e is largest in size along c, at −2.18 C/m². Of that, 0.00 comes from the electrons with the atoms held, and −2.18 from the atoms' shifts, to which the vibration at 205 cm⁻¹ (43% In, 27% O and 22% Fe, by kinetic energy) gives −1.32.", "A plate's most nearly longitudinal thickness vibration has a coupling k² of up to 10.7%, with the plate's normal along c. Along it, the static permittivity with the cell held is 17.5, and the stiffness against stretching is 255 GPa. A shear thickness vibration's k² is up to 4.0%, with the normal along (x, y, z) = (0.73, 0.27, 0.63). Its motion is along (x, y, z) = (−0.50, −0.18, 0.85), with an e of 0.71 C/m² in size and a stiffness at zero field of 90.6 GPa. The static permittivity along that normal is 15.1.", "In a film that its substrate holds in the plane, the transverse coefficient e₃₁,f, which is the charge on its faces for a stretch in the plane, is up to 0.32 C/m² in size, with the film's normal along (x, y, z) = (0.91, 0.32, 0.25). With that normal, e₃₁,f is −0.32 C/m² for a stretch along (x, y, z) = (−0.39, 0.88, 0.29), against −0.18 for one across that. Of the −0.32, −0.10 comes from the electrons with the atoms held, and −0.22 from the atoms' shifts, to which the vibration at 411 cm⁻¹ (79% O, by kinetic energy) gives −0.16. The harvesting figure e₃₁,f²/ε is up to 0.83 GPa, with the normal along (x, y, z) = (0.92, 0.33, 0.20), where the film's relative permittivity is 14.1.", "In size, the largest longitudinal d is 9.0 pC/N, along c. The largest voltage coefficient g of a plate with electrodes on its faces, which is d over the free crystal's permittivity, both along its normal, is 51.6 mV m/N, along c. The largest shear coefficient of any cut is 7.7 pC/N in size, with the field along (x, y, z) = (0.76, 0.29, 0.57), and the shear in a plane that contains the field. The hydrostatic coefficient, which is the polarisation that an equal pressure on all sides gives, is 8.0 pC/N in size. For a field along the polar axis, in whichever sense gives the larger result, the least of the three principal strain coefficients is −0.5 pC/N. That is no further from zero than its error of 0.8 pC/N, so its sign isn't settled.", "For comparison, the crystal was relaxed again and calculated wholly in PBEsol, with a U of 3.5 eV on Fe. Its volume there is 0.1% larger. Its gap on the k-mesh is then 2.09 eV. That gives a largest longitudinal e of 2.14 C/m² and d of 9.6 pC/N. That relaxation, and any run in PBEsol with phonons or Berry phases, count in this record's times, but not in its values."]}, "run_times": {"this_property": ["r²SCAN+U finite-difference Γ-point phonons with their ground state (20 atoms, 72 k-points, spin-polarised): 7.3 min on 16 vCPUs (AMD EPYC).", "r²SCAN+U single point with Berry-phase polarisation, 74 runs (20 atoms, spin-polarised): from 13 s (100 k-points) to 95 s (144 k-points) on 16 vCPUs, summing to 35 min.", "HSE06 single point (20 atoms, 24 k-points, spin-polarised): 69 s on 16 vCPUs (Intel Xeon).", "HSE06 DFPT permittivity and Born charges with their ground state (20 atoms, 24 k-points, further k-points of its own for the field's response, spin-polarised): 12 min on 32 vCPUs (Intel Xeon).", "PBEsol+U single point (20 atoms, 48 k-points, spin-polarised): 15 s on 4 vCPUs (AMD EPYC).", "PBEsol+U single point (20 atoms, 192 k-points, spin-polarised): 35 s on 16 vCPUs (AMD EPYC).", "PBEsol+U relaxation (20 atoms, 48 k-points, spin-polarised, 5 steps): 14 s on 16 vCPUs (AMD EPYC).", "PBEsol+U single point with band energies, 3 runs (20 atoms, 192 k-points, spin-polarised): from 31 s (bands at 15 k-points) to 64 s (bands at 155 k-points) on 16 vCPUs (AMD EPYC), summing to 2.2 min.", "PBEsol+U DFPT Γ-point phonons, permittivity and Born charges with their ground state (20 atoms, 72 k-points, further k-points of its own for the field's response, spin-polarised): 3.8 min on 16 vCPUs (AMD EPYC).", "PBEsol+U single point with Berry-phase polarisation, 13 runs (20 atoms, 100 k-points, spin-polarised): 11 to 20 s each on 16 vCPUs, summing to 3.5 min.", "Together these used 21 vCPU-hours."]}}